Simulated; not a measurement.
{"fragment": "SiBr4", "formula": "SiBr4", "face": "tetragonal WSi₂(112)", "about": "Part of a network of reactions for the thermal atomic layer deposition of WSi2 on itself. The slab was cut from the crystal at rev-vdW-DF2's lattice (a = 3.226, c = 7.858 Å), and is 8.4 Å thick, with its lowest 57% of atoms held and Si outermost. In rev-vdW-DF2 it had the lowest surface energy of 19 endings of 9 low-index faces that aren't polar, each in its smallest cell, at chemical potentials midway between those of the film's equilibria with its two neighbouring solids. In rev-vdW-DF2's tests of this slab with Cl, CO and an adatom, a finer k-mesh than the energies' moved an energy of adsorption by up to 0.005 eV (0.3%), a wider cell (where the site was the same) by 0.04 eV (2.4%), and more held layers by 0.09 eV (5.5%), where the percentages are of those energies' mean size. Its outer atoms shift off their symmetric places, in patterns that lie within 0.02 eV a cell of one another. The film is taken to be this form of the crystal, though it may grow in another, or be amorphous.", "method": "Plane-wave PAW DFT. rev-vdW-DF2 made the structures and vibrations, from starts that learned potentials proposed, and r²SCAN+rVV10, optB88-vdW and RPBE are single points on those structures. optB88-vdW is close kin to rev-vdW-DF2, so their agreement shows little, and RPBE has no dispersion, so it binds large fragments too weakly. A star marks what is adsorbed. Each fragment is alone in its cell on a clean face, where a film that grows is crowded and rough. Energies are electronic, with no zero-point energy unless they say so. The slab is W24Si60, with its lowest 48 atoms held, in a cell of 1.24 nm² by 27.5 Å, with a dipole correction. Its k-mesh is 2×2 shifted for structures and 3×3 for energies, which are extrapolated from a Gaussian smearing of 0.2 eV. Each energy had a search for lower electronic states. rev-vdW-DF2's also tested for a magnet, and the other methods have spin only where it found one. Free molecules and solids were relaxed in rev-vdW-DF2 too, in cells and meshes of their own, and each method has one cutoff for them and the slab. Atoms count as bonded within 1.22 times the sum of their covalent radii plus 0.1 Å, and hollows of different stacking aren't told apart. Wavenumbers are with the slab held still, so by the reduced mass the stretch of a bond to one of its atoms is too low, by up to about half where that atom is much the lighter.", "search": "The learned potential PET-MAD relaxed 112 starts, which were made by bringing the free molecule down onto the face, so a form that lies behind a barrier isn't among them. It then tried 96 changes to the lowest. Another learned potential relaxed 144 more starts. DFT relaxed 5 of the proposed structures.", "known_errors": ["Against 9 binding energies of H, O and small molecules on Ru, Rh and Ir, derived from measurements, the mean absolute error was 0.33 eV (29% of the mean size) in rev-vdW-DF2, 0.49 (43%) in r²SCAN+rVV10, 0.33 (29%) in optB88-vdW and 0.29 (25%) in RPBE. In rev-vdW-DF2, all of them were too strong. RPBE's error is mostly that of NH₃ and two alkanes, which it binds too weakly or not at all. In rev-vdW-DF2, 7 differences between them of over 0.2 eV (0.61 on average) were 25% off, and 100% had the right sign. So rev-vdW-DF2 missed our pass mark (0.2 eV and 25%, with differences under 50% off and 85% right in sign). Trends between faces are barely tested. No measured case had a halogen, a precursor or a large ligand, or was on Mo or a compound.", "A random 75 early fragments were searched again, about three times as hard and from another seed. In rev-vdW-DF2 that found a state over 0.1 eV lower (3% of a mean formation energy) in 6 of them, by at most 0.8 eV. The larger ones among them had had about 50 to 65 starts on PET-MAD, where later ones have 112."], "adsorption_energy_eV": {"reaction": "SiBr4(g) → SiBr4*", "rev-vdW-DF2": -0.53, "r²SCAN+rVV10": -0.54, "optB88-vdW": -0.65, "RPBE": 0.27, "range": "0.92 eV, 185% of their mean size (0.12 eV without RPBE)", "signs": "differ, but only by RPBE's"}, "formation_energy_eV": {"reaction": "4 HBr(g) + SiH4(g) → SiBr4* + 4 H2(g)", "rev-vdW-DF2": -3.52, "r²SCAN+rVV10": -3.68, "optB88-vdW": -3.73, "RPBE": -2.36, "range": "1.37 eV, 41% of their mean size (0.21 eV without RPBE)", "signs": "agree"}, "desorption": {"about": "Whole, by detailed balance with an ideal gas, assuming that every collision sticks with no barrier, on 15 sites a nm². It may react sooner. The adsorbate's atoms vibrate harmonically on a rigid slab, with imaginary modes and those under 50 cm⁻¹ raised to that, which understates the entropy of what is loosely bound.", "°C": [200, 300, 400], "rev-vdW-DF2_zero_point_change_on_adsorbing_eV": 0.02, "free_energy_of_adsorption_at_10_Pa_eV": {"rev-vdW-DF2": [0.75, 1.0, 1.25], "r²SCAN+rVV10": [0.73, 0.98, 1.23], "optB88-vdW": [0.63, 0.88, 1.13]}, "log10_rate_constant_per_s": {"rev-vdW-DF2": [11.6, 12.4, 12.9], "r²SCAN+rVV10": [11.5, 12.3, 12.8], "optB88-vdW": [10.4, 11.3, 12.0], "range": [1.2, 1.1, 0.9]}, "unbound_at_this_structure_or_too_weakly_bound_for_a_rate_in": ["RPBE"]}, "in_rev-vdW-DF2": {"bonded": "no bond to the slab", "bonds_to_the_slab_Å": "none, and the nearest contact is 3.58 Å", "own_bonds_Å": {"Br1–Si2": 2.22, "Si2–Br3": 2.21, "Si2–Br4": 2.22, "Si2–Br5": 2.22}, "bader_charge_e": -0.04, "bader_charges_e": {"Br1": -0.62, "Si2": 2.47, "Br3": -0.62, "Br4": -0.63, "Br5": -0.63}, "work_function_eV": {"clean": 4.63, "with_it": 4.5}, "largest_move_of_a_slab_atom_Å": 0.03, "wavenumbers_cm-1": "7 11 14 22 26 29 82 83 124 125 126 226 451 455 472", "structure_Å": "Br1 0.00 0.00 3.35; Si2 -1.39 1.67 3.80; Br3 -1.61 1.87 5.99; Br4 -3.36 1.26 2.87; Br5 -0.57 3.55 2.96"}, "run_times": ["a search for a fragment's poses with the learned potential PET-MAD (89 atoms): 439 s on 16 vCPUs (AMD EPYC).", "relaxations with a learned potential, and not DFT (89 atoms): 15 s on one shared H100.", "rev-vdW-DF2 relaxation of a slab, 6 runs (84 to 89 atoms): 26 to 218 s each on 16 vCPUs (AMD EPYC, Intel Xeon).", "rev-vdW-DF2 single point on a slab, with a search for lower electronic states, 3 runs (84 to 89 atoms): 15 to 561 s each on 16 vCPUs (AMD EPYC, Intel Xeon).", "r²SCAN+rVV10 single point on a slab, with a search for lower electronic states, 2 runs (84 to 89 atoms): 90 to 91 s each on 16 vCPUs (AMD EPYC).", "optB88-vdW single point on a slab, with a search for lower electronic states, 2 runs (84 to 89 atoms): 30 to 31 s each on 16 vCPUs (AMD EPYC).", "RPBE single point on a slab, with a search for lower electronic states, 2 runs (84 to 89 atoms): 29 to 39 s each on 16 vCPUs (AMD EPYC, Intel Xeon).", "rev-vdW-DF2 force constants of an adsorbate by finite differences in the DFT code (89 atoms): 854 s on 16 vCPUs (Intel Xeon)."]}